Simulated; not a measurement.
{"formula": "Ag2Al2Te3Se", "space_group": "C2", "property": "Seebeck coefficient against doping and temperature", "of": {"carriers": "electrons"}, "method": {"name": "Boltzmann equation at a constant relaxation time, on r²SCAN's bands with spin–orbit coupling and without rVV10", "program": "The DFT code and BoltzTraP2 26.3.1"}, "notes": ["BoltzTraP2 interpolated the bands from 233 k-points that symmetry leaves distinct, and misses further points near the edges by about 1 meV.", "Each mass is that of one parabolic band with as many electrons and the same conductivity or Seebeck coefficient.", "The values without an axis are for grains of all orientations side by side. In so low a symmetry the axes are the conductivity's principal ones, which are found anew at each doping and temperature.", "While one sign of carrier conducts, the coefficient depends on how the relaxation time changes with energy, and not on its length. The second set of values has scattering in proportion to the density of states, which in doped crystals missed measurements by more, nearly always falling short, and sometimes had the wrong sign.", "Doping only moves the Fermi level in the static crystal's bands, which is crude at 10²¹ per cm³. Phonon drag and polarons are left out, and whether the crystal can be so doped or so heated isn't calculated.", "The remaining notes are on the crystal's structure and ground state.", "r²SCAN+rVV10 puts Cu's and Ag's filled d levels too high, so such a compound's gap is typically 0.6 to 1.1 eV too narrow, and can close.", "With spin–orbit coupling a gap in r²SCAN+rVV10 is usually too narrow, so it needn't be nearer the real one than the gap without."], "caution": "Some of these results are doubtful; see the notes after them.", "structure": {"cell": {"a": 13.175, "b": 6.289, "c": 6.218, "beta": 117.11}, "sites": [["Ag", "4c", 0.1188, 0, 0.8582], ["Al", "4c", 0.1205, 0.4774, 0.3822], ["Te", "2a", 0, 0.7102, 0], ["Te", "4c", 0.25, 0.7346, 0.7307], ["Se", "2b", 0, 0.27, 0.5]], "relaxed_in": "r²SCAN+rVV10", "starting_structure": "a calculated one from the Open Quantum Materials Database"}, "values": {"net_doping_per_cm3": [1e+18, 1e+19, 1e+20, 1e+21], "seebeck_coefficient_microvolt_per_K": {"300 K": [-257, -96, -27, null], "600 K": [-348, -167, -61, null], "900 K": [-410, -222, -101, null]}, "seebeck_coefficient_with_scattering_by_density_of_states_microvolt_per_K": {"300 K": [-205, -58, -2, null], "600 K": [-290, -113, -3, null], "900 K": [-342, -154, -14, null]}, "seebeck_coefficient_by_axis_microvolt_per_K": {"best conducting": {"300 K": [-256, -96, -27, null], "600 K": [-348, -166, -61, null], "900 K": [-409, -221, -101, null]}, "second": {"300 K": [-257, -96, -28, null], "600 K": [-348, -166, -62, null], "900 K": [-409, -224, -104, null]}, "third": {"300 K": [-257, -97, -26, null], "600 K": [-349, -167, -59, null], "900 K": [-411, -221, -97, null]}}, "conductivity_over_relaxation_time_1e18_per_ohm_m_s": {"300 K": [0.17, 1.6, 11, null], "600 K": [0.15, 1.5, 10, null], "900 K": [0.14, 1.3, 9.8, null]}, "conductivity_over_relaxation_time_by_axis_1e18_per_ohm_m_s": {"best conducting": {"300 K": [0.18, 1.6, 11, null], "600 K": [0.16, 1.5, 11, null], "900 K": [0.15, 1.4, 10, null]}, "second": {"300 K": [0.17, 1.5, 11, null], "600 K": [0.15, 1.4, 10, null], "900 K": [0.14, 1.3, 9.8, null]}, "third": {"300 K": [0.16, 1.5, 10, null], "600 K": [0.15, 1.4, 10, null], "900 K": [0.14, 1.3, 9.5, null]}}, "undoped_seebeck_coefficient_microvolt_per_K": {"900 K": -609}, "undoped_seebeck_coefficient_with_scattering_by_density_of_states_microvolt_per_K": {"900 K": -859}, "undoped_seebeck_coefficient_by_axis_microvolt_per_K": {"best conducting": {"900 K": -579}, "second": {"900 K": -621}, "third": {"900 K": -630}}, "undoped_conductivity_over_relaxation_time_1e18_per_ohm_m_s": {"900 K": 0.00029}, "undoped_conductivity_over_relaxation_time_by_axis_1e18_per_ohm_m_s": {"best conducting": {"900 K": 0.0003}, "second": {"900 K": 0.00029}, "third": {"900 K": 0.00028}}, "undoped_carriers_of_each_sign_per_cm3": {"900 K": 1700000000000000.0}, "fermi_level_above_the_conduction_band_bottom_eV": {"300 K": [-0.01, 0.1, 0.39, null], "600 K": [-0.08, 0.07, 0.37, null], "900 K": [-0.17, 0.03, 0.34, null]}, "conductivity_mass_in_electron_masses": {"300 K": [0.17, 0.18, 0.26, null], "600 K": [0.18, 0.19, 0.27, null], "900 K": [0.2, 0.21, 0.29, null]}, "seebeck_mass_in_electron_masses": {"300 K": [0.15, 0.16, 0.19, null], "600 K": [0.16, 0.17, 0.22, null], "900 K": [0.17, 0.18, 0.26, null]}, "highest_power_factor_over_relaxation_time_1e10_W_per_m_K2_s": {"300 K": 1.5, "600 K": 6.4, "900 K": 16}, "doping_at_that_power_factor_per_cm3": {"300 K": 5e+18, "600 K": 2e+20, "900 K": 2e+20}, "seebeck_coefficient_at_that_power_factor_microvolt_per_K": {"300 K": -132, "600 K": -62, "900 K": -94}, "with_a_coefficient_of_at_least_100_microvolt_per_K": {"highest_power_factor_over_relaxation_time_1e10_W_per_m_K2_s": {"600 K": 4.2, "900 K": 10}, "doping_at_that_power_factor_per_cm3": {"600 K": 2e+19, "900 K": 1e+20}, "seebeck_coefficient_at_that_power_factor_microvolt_per_K": {"600 K": -136, "900 K": -100}}, "gap_of_these_bands_eV": 1.54}, "ground_state": {"method": "r²SCAN+rVV10", "program": "dft", "energy_above_hull_meV_per_atom": 15, "magnetic_order": "none"}, "notes_on_the_results": {"notes": ["The bands have a gap of 1.54 eV, against a gap of 1.66 eV without spin–orbit coupling.", "Within 0.3 eV of their bottom, the conduction bands have minima at Γ (one valley).", "The undoped values hang on the gap, and the coefficient above all on the assumption that electrons and holes have the same relaxation time. At 900 K they hold only for a perfect crystal, since a real one's defects can outnumber so few carriers. At 900 K the coefficient can be tens of μV/K off, since the sums count no state over 18 kT from the Fermi level. At 300 and 600 K the gap is too wide for the sums to give them.", "A null Seebeck coefficient at one doping is where the Fermi level would lie over 0.5 eV beyond the gap, which wasn't calculated.", "The highest power factor is sought among the dopings of 10¹⁷ to 10²¹ per cm³ that give the coefficient the carriers' own sign, and leave the Fermi level within 0.5 eV of the gap. At 600 and 900 K it is still rising at one of those limits. At 600 and 900 K its coefficient is under 100 μV/K in size, so the carriers' own conduction of heat would leave a poor thermoelectric."], "on_the_method": {"known_error": "In our only tests with gaps over 1 eV in r²SCAN, on three oxides and TiCoSb, whose gaps reach 2.2 eV, it fell short of all 14 measured coefficients, typically by a third."}}, "run_times": {"this_property": ["r²SCAN single point, 2 runs (8 atoms): 12 s (48 k-points) and 15 s (180 k-points) on 4 vCPUs (AMD EPYC).", "r²SCAN single point with band energies, 2 runs (8 atoms, 48 k-points): 7 s (bands at 5 k-points) and 16 s (bands at 93 k-points) on 4 vCPUs (AMD EPYC).", "r²SCAN+SOC single point with band energies, 4 runs (8 atoms, 48 k-points): from 14 s (bands at 5 k-points) to 48 s (bands at 130 k-points) on 16 vCPUs (AMD EPYC), summing to 2.1 min.", "BoltzTraP2, band interpolation and Boltzmann transport (8 atoms, 16 bands, 233 irreducible k-points): 22 s on 4 vCPUs (Intel Xeon).", "BoltzTraP2, band interpolation and search for valleys (8 atoms, 16 bands, 233 irreducible k-points): 14 s on 4 vCPUs (Intel Xeon).", "Together these used 39 vCPU-minutes."]}}